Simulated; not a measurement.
{"formula": "Sr3IrIn", "space_group": "Pmmn", "property": "electric field gradients and quadrupole couplings", "method": {"name": "r²SCAN", "program": "dft", "known_error": "These runs use's own PAW data, which differ from the ground state's."}, "notes": ["The gradients are for atoms at rest. Vzz is the tensor's principal value of largest size. A coupling is the size of eQVzz/h, for the isotope's tabulated quadrupole moment Q (Stone, IAEA, INDC(NDS)-0833, 2021). A site's number counts its element's sites in the structure's order.", "Spin–orbit coupling is left out, which can move the gradients at and beside Ir and In. In our tests it moved some heavy elements' by next to nothing, and Bi's in Bi₂Se₃ by over half."], "caution": "Some of these results are doubtful; see the notes after them.", "values": {"sites": {"Sr1": {"Vzz_1e21_V_per_m2": 6.93, "asymmetry": 0.5, "isotope": "87Sr", "quadrupole_coupling_size_MHz": 51.1, "highest_NQR_line_MHz": 8.34}, "Sr2": {"Vzz_1e21_V_per_m2": 4.43, "asymmetry": 0.27, "isotope": "87Sr", "quadrupole_coupling_size_MHz": 32.7, "highest_NQR_line_MHz": 5.41}, "Ir": {"Vzz_1e21_V_per_m2": 9.86, "asymmetry": 0.84, "Vzz_axis": "along a", "isotope": "191Ir", "quadrupole_coupling_size_MHz": 195, "highest_NQR_line_MHz": 108}, "In": {"Vzz_1e21_V_per_m2": 14.3, "asymmetry": 0.39, "isotope": "115In", "quadrupole_coupling_size_MHz": 267, "highest_NQR_line_MHz": 43.9}}}, "structure": {"origin_choice": 2, "cell": {"a": 4.169, "b": 11.075, "c": 7.735}, "sites": [["Sr", "2a", 0.25, 0.25, 0.1204], ["Sr", "4e", 0.25, 0.0663, 0.7224], ["Ir", "2b", 0.25, 0.75, 0.1771], ["In", "2b", 0.25, 0.75, 0.5216]], "relaxed_in": "r²SCAN", "starting_structure": "a calculated one from the Alexandria database"}, "ground_state": {"method": "r²SCAN", "program": "dft", "energy_above_hull_meV_per_atom": 117, "magnetic_order": "none"}, "notes_on_the_results": {"notes": ["By Löwdin's projections in the DFT code, Ir's d orbitals hold 8.34 electrons, and dxy + dx²−y² − (dxz + dyz)/2 − dz² is −0.09, with z along the axis of Vzz. These counts move charge from anions to cations, so they compare only between sites with like neighbours, and to about 0.03 electron. A positive imbalance makes Vzz more positive, but uneven p orbitals, which aren't counted, often outweigh it.", "The gradient at Ir is less sure than the known error says.", "At Sr1, Sr2 and In, a coarser mesh of k-points may change the gradient by up to a quarter, or by 0.04 × 10²¹ V/m² where it is small.", "Where the asymmetry is near 1, Vzz's sign and axis say little."]}, "run_times": {"this_property": ["r²SCAN single point with electric field gradients (10 atoms, 1,120 k-points): 4.0 min on 4 vCPUs (Intel Xeon).", "r²SCAN single point with electric field gradients on a coarser k-mesh as a check (10 atoms, 528 k-points): 54 s on 4 vCPUs (Intel Xeon).", "r²SCAN single point (10 atoms, 270 k-points): 46 s on 4 vCPUs (AMD EPYC).", "Together these used 23 vCPU-minutes."]}}